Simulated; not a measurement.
{"formula": "MgRuO4", "space_group": "P2/c", "property": "lattice thermal conductivity", "of": {"temperature_K": 300}, "method": {"name": "the phonons' Boltzmann equation with three-phonon, four-phonon and isotope scattering but none by spins, and wave-like tunnelling between branches, on forces from r²SCAN", "program": "The DFT code, phono3py 4.13 and FourPhonon 1.3, with our own scripts for the force constants", "known_error": "In our test of r²SCAN near 300 K on 44 crystals that are bonded in three dimensions, it lay typically 13% above single crystals' measured values and 50% above polycrystals', and one in ten was off by a factor of 2. None of those was a metal or a magnet, or held hydrogen."}, "notes": ["The crystal is taken as perfectly ordered, and any mixing of its elements on one kind of site, as in a solid solution, would usually lower the conductivity, and greatly if their masses differ widely.", "The conductivity is a mean over directions, for the perfect lattice as it is at 0 K, whether or not that survives to this temperature.", "The force constants were fitted to the forces in 30 randomly displaced supercells, without the long-range forces of Born charges, for which the crystal's gap in r²SCAN is too narrow.", "The strongest bonds set the cubic forces' share, which says little of a loosely held atom.", "The carriers' medians are weighted by the heat that each mode carries, and that of the free path needn't be the product of the other two. These medians follow whichever modes still carry the heat, so more scattering can raise them.", "The carriers' speed along a direction is only its part that way, and the figures that name no direction are of the mean.", "Branches are counted from the lowest at each wavevector.", "The phonons' mesh has 729 wavevectors, and a listed mode's share of the heat is that of all its equivalent wavevectors together. The modes nearest Γ also stand for the longer waves that the mesh misses, so their shares, and those of the lowest frequencies, depend on the mesh.", "Tunnelling between branches is in the conductivity, and is left out of the shares of the heat and of the medians.", "The grains' walls are taken to scatter every phonon. The values by axis within one grain have the bulk crystal's tunnelling.", "An element's sites are numbered in the order in which the structure lists them.", "The heat capacity and the diffusivity too are the vibrations' alone.", "Wavevectors q are in the reciprocal axes of the conventional cell.", "The remaining notes are on the crystal's structure and ground state.", "r²SCAN can choose the wrong magnetic order, or give one to a crystal that really has none."], "caution": "The crystal's structure or ground state is in some doubt; see the notes after the results.", "structure": {"cell": {"a": 4.637, "b": 5.502, "c": 5.048, "beta": 92.88}, "sites": [["Mg", "2e", 0, 0.1655, 0.25], ["Ru", "2f", 0.5, 0.6623, 0.25], ["O", "4g", 0.236, 0.1328, 0.6066], ["O", "4g", 0.2881, 0.3834, 0.0701]], "relaxed_in": "r²SCAN", "starting_structure": "a calculated one from the Open Quantum Materials Database"}, "values": {"conductivity_W_per_m_K": 8.4, "conductivity_by_axis_W_per_m_K": {"a": 6.5, "b": 5.6, "c": 13}, "isotopically_pure_conductivity_W_per_m_K": 8.5, "conductivity_in_100_nm_grains_W_per_m_K": 6.2, "conductivity_by_axis_within_one_100_nm_grain_W_per_m_K": {"a": 4.6, "b": 3.9, "c": 9.9}, "frequency_below_which_heat_is_carried_in_100_nm_grains_cm-1": {"50%": 107, "90%": 280}, "percent_of_heat_by_the_lowest_three_branches_in_100_nm_grains": 65, "lattice_thermal_diffusivity_mm2_per_s": 2.9, "isochoric_heat_capacity_MJ_per_m3_K": 2.86, "heat_carriers": {"median_free_path_nm": 24, "median_speed_km_per_s": 3.4, "median_lifetime_ps": 6.4, "percent_of_heat_capacity_that_carries_half_the_heat": 1.5}, "heat_carriers_along_the_best_direction": {"median_speed_km_per_s": 2.8, "median_lifetime_ps": 5.8, "percent_of_heat_capacity_that_carries_half_the_heat": 1.5}, "heat_carriers_along_the_worst_direction": {"median_speed_km_per_s": 2.3, "median_lifetime_ps": 6.9, "percent_of_heat_capacity_that_carries_half_the_heat": 0.45}, "frequency_below_which_heat_is_carried_cm-1": {"50%": 88, "90%": 255}, "percent_of_heat_by_frequency_cm-1": {"0 to 50": 20, "50 to 100": 38, "100 to 150": 20, "150 to 200": 4, "200 to 250": 7, "250 to 300": 5, "300 to 350": 3, "over 350": 3}, "percent_of_heat_by_branch": {"1": 26, "2": 26, "3": 22, "4": 5, "5": 3, "6": 3, "7 to 36": 16}, "modes_that_carry_the_most_heat": [{"branch": 3, "at": "q = (0, 0, 1/9)", "equivalent_wavevectors": 2, "frequency_cm-1": 57, "speed_km_per_s": 7.6, "lifetime_ps": 26, "percent_of_heat": 3.0}, {"branch": 3, "at": "q = (0, 1/9, 0)", "equivalent_wavevectors": 2, "frequency_cm-1": 46, "speed_km_per_s": 6.7, "lifetime_ps": 37, "percent_of_heat": 3.0}, {"branch": 3, "at": "q = (1/9, 0, 0)", "equivalent_wavevectors": 2, "frequency_cm-1": 51, "speed_km_per_s": 6.3, "lifetime_ps": 23, "percent_of_heat": 2.0}, {"branch": 1, "at": "q = (1/9, 1/9, 0)", "equivalent_wavevectors": 4, "frequency_cm-1": 32, "speed_km_per_s": 3.0, "lifetime_ps": 58, "percent_of_heat": 1.9}, {"branch": 3, "at": "q = (0, 1/9, 1/9)", "equivalent_wavevectors": 4, "frequency_cm-1": 69, "speed_km_per_s": 6.7, "lifetime_ps": 12, "percent_of_heat": 1.7}, {"branch": 2, "at": "q = (1/9, 1/9, −1/9)", "equivalent_wavevectors": 4, "frequency_cm-1": 47, "speed_km_per_s": 4.0, "lifetime_ps": 27, "percent_of_heat": 1.4}, {"branch": 2, "at": "q = (1/9, 1/9, 0)", "equivalent_wavevectors": 4, "frequency_cm-1": 41, "speed_km_per_s": 4.7, "lifetime_ps": 17, "percent_of_heat": 1.3}, {"branch": 2, "at": "q = (0, 1/9, 1/9)", "equivalent_wavevectors": 4, "frequency_cm-1": 42, "speed_km_per_s": 4.5, "lifetime_ps": 18, "percent_of_heat": 1.3}], "heat_capacity_weighted_anharmonic_linewidth_percent_of_frequency": 1.9, "cubic_forces_at_classical_thermal_displacements_percent_of_harmonic": 15, "four_phonon_percent_of_heat_carrying_phonons_scattering": 6, "tunnelling_percent_of_conductivity": 5}, "ground_state": {"method": "r²SCAN", "program": "dft", "energy_above_hull_meV_per_atom": 43, "magnetic_order": "antiferromagnetic"}, "notes_on_the_results": {"notes": ["The forces are those of the antiferromagnetic state that was calculated, at 0 K. Its spins then have less symmetry than the crystal, so the fit averages the force constants over their domains, and misses the harmonic forces by 3.9%. Heat that the spins carry is left out, and so is their scattering of phonons. That scattering would lower the lattice's part, above all where the spins are disordered. In our test at 300 K, MnF₂, MnO and MnTe, and NiO and Fe₂O₃ with a U, came out at 0.7 to 1.4 times their measured conductivities, but Cr₂O₃ at 3.4 times.", "The conductivity would be 6% higher without four-phonon scattering, and 2% lower in the relaxation-time approximation.", "Our own correction for the longest sound waves, which phono3py's mesh samples poorly, gives 11% of the conductivity.", "Tunnelling isn't calculated again for the mean values without four-phonon scattering, with one isotope of each element and in grains, but is held at 0.39 W/(m K).", "By the fitted force constants, the lowest optical mode at Γ is 113 cm⁻¹, moving the atoms mostly along a, with 67% of its kinetic energy on Ru and 30% on O (15% on O1 and 15% on O2); and the lowest mode of the waves that double the cell, at q = (0, 1/2, 0), is 47 cm⁻¹, moving the atoms mostly along a, with 64% of its kinetic energy on Ru and 27% on O (15% on O1 and 12% on O2).", "A separate calculation of its harmonic spectrum, by frozen waves, found no imaginary mode at its own wavevectors.", "The remaining notes are on the crystal's structure and ground state.", "In its magnetic order, a distortion shifts atoms by up to 0.07 Å, which is averaged out in the structure that is given.", "Without a U, the gap in r²SCAN of a compound with moments on an open d shell can be several times too narrow.", "The ground state leaves out spin–orbit coupling, which is strong on Ru, and can change or remove the moments, and with them the order and any gap."]}, "run_times": {"this_property": ["Drawing of randomly displaced supercells: 3 s on 4 vCPUs (Intel Xeon).", "r²SCAN single point, 16 runs (spin-polarised): from 4.2 min (240 atoms, 12 k-points) to 12 min (240 atoms, 24 k-points) on 32 vCPUs (AMD EPYC), summing to 1.7 h.", "r²SCAN single point, 18 runs (spin-polarised): from 3.7 min (144 atoms, 18 k-points) to 15 min (192 atoms, 18 k-points) on 16 vCPUs (AMD EPYC), summing to 2.4 h.", "phono3py and FourPhonon, phonon Boltzmann transport with three-phonon scattering and randomly sampled four-phonon processes, after a fit of force constants to given forces (12 atoms, 729 three-phonon q-points): 6.3 min on 16 vCPUs (AMD EPYC).", "Together these used 95 vCPU-hours."]}}